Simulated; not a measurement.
{"material": "amorphous Zr₅₅Ti₄₅ oxide", "nominal_atomic_percent": {"O": 66.67, "Ti": 15.0, "Zr": 18.33}, "how_its_cells_were_made": "The learned potential PET-MAD-S 1.6 cooled 6 melts of about 100 atoms (starting temperature 3600 to 4000 K) at 79 to 88 K/ps, with its pressure corrected to DFT's, to 45% of their starting temperature, and then to 300 K in a few ps. VASP, in r²SCAN+rVV10 without spin, then relaxed each glass's atoms and volume at 0 K. Springs kept the hot anions from pairing. So fast a quench leaves more disorder than a real glass has, and the composition may really crystallise or unmix.", "cell": "Number 2 of 6. One cell's values scatter about the glass's.", "atoms_in_the_cell": {"O": 66, "Ti": 15, "Zr": 18}, "structure": {"method": "A learned potential's quench, last relaxed in r²SCAN+rVV10 by our DFT code.", "cubic_cell_side_angstrom": 10.555, "positions_angstrom": {"O": [[2.57, 0.18, 6.02], [6.12, 0.99, 7.45], [1.02, 1.61, 7.75], [7.14, 3.04, 6.16], [4.54, 7.66, 2.57], [8.01, 2.34, 2.52], [0.53, 4.46, 2.34], [6.7, 5.54, 6.63], [4.03, 3.24, 10.11], [8.84, 3.92, 0.74], [5.78, 0.29, 1.55], [3.78, 2.04, 2.4], [6.15, 2.6, 0.72], [5.03, 9.62, 6.37], [9.86, 9.93, 3.94], [2.15, 0.88, 10.18], [7.65, 9.87, 9.16], [1.29, 4.13, 10.08], [0.05, 9.51, 8.82], [7.86, 9.97, 6.46], [6.69, 8.04, 0.66], [2.89, 8.6, 4.15], [6.66, 7.63, 3.78], [5.59, 3.62, 3.16], [8.79, 4.82, 9.02], [7.6, 2.3, 9.26], [5.66, 9.85, 3.85], [10.51, 6.23, 0.17], [1.68, 9.86, 2.43], [9.54, 1.5, 6.03], [3.83, 1.95, 7.82], [8.92, 7.78, 9.62], [0.35, 9.37, 6.32], [9.85, 3.23, 4.25], [7.91, 5.95, 1.96], [4.38, 7.16, 6.57], [5.04, 8.4, 9.0], [2.88, 4.27, 1.78], [1.09, 1.39, 4.38], [6.43, 6.02, 9.52], [2.83, 6.67, 0.64], [8.68, 7.8, 5.5], [5.0, 0.31, 9.59], [9.88, 5.83, 4.18], [7.43, 4.96, 4.21], [4.19, 4.43, 6.63], [2.76, 9.5, 8.28], [7.81, 9.52, 2.26], [0.37, 1.7, 1.99], [9.05, 0.63, 0.48], [4.09, 6.05, 8.87], [1.7, 4.08, 7.54], [1.73, 6.42, 5.59], [5.32, 5.4, 1.36], [4.12, 8.97, 0.79], [1.37, 6.79, 8.62], [7.54, 0.89, 4.45], [4.91, 1.88, 5.03], [4.94, 5.88, 4.37], [10.01, 8.87, 0.9], [1.55, 6.83, 2.67], [7.0, 7.94, 7.56], [9.91, 4.32, 6.63], [1.85, 3.91, 4.59], [9.66, 6.72, 7.41], [1.8, 8.9, 0.16]], "Ti": [[6.22, 5.93, 3.02], [1.13, 5.69, 4.1], [1.52, 5.37, 0.97], [6.16, 9.6, 8.1], [8.28, 9.31, 0.36], [3.43, 9.94, 9.88], [4.61, 3.61, 1.44], [8.06, 2.31, 0.45], [4.34, 0.79, 6.38], [1.31, 10.31, 7.57], [5.86, 9.13, 2.05], [5.77, 6.59, 7.82], [0.46, 7.88, 9.89], [7.74, 1.38, 6.31], [2.71, 8.2, 2.08]], "Zr": [[5.9, 1.5, 3.11], [4.72, 8.06, 4.77], [8.97, 4.38, 2.77], [9.48, 1.38, 3.68], [2.35, 2.69, 9.03], [0.58, 2.87, 6.02], [0.56, 0.04, 0.81], [2.92, 5.88, 7.2], [8.21, 6.0, 10.47], [5.6, 4.09, 5.33], [7.9, 9.24, 4.36], [1.9, 2.76, 2.88], [4.8, 6.98, 0.01], [5.59, 2.15, 9.19], [9.04, 8.64, 7.52], [8.63, 5.79, 5.87], [0.04, 5.15, 8.47], [1.34, 9.89, 4.54]]}}, "density": {"method": "The volume that VASP's r²SCAN+rVV10 gave after the learned potential's quench.", "known_error": "It was 4% from the measured density (root mean square) in 45 oxide glasses and dense films.", "g_per_cm3": 4.82}, "thermal_conductivity": {"method": "Calculated by the harmonic theory of Allen and Feldman, in r²SCAN+rVV10 without spin, by our plane-wave PAW DFT code. That relaxed the cell's atoms again at its volume, to 0.003 eV/Å, and found its force constants by perturbation theory, at 500 eV and Γ. They were interpolated to 4×4×4 wavevectors, with the long-ranged forces of the Born charges. A mode's diffusivity sums its couplings to the others by the heat flux, and we gave that sum's delta function a Gaussian's standard deviation of 1.2 meV, which is four spacings of the lower half of the modes. The modes have Bose–Einstein statistics, and the structure is frozen at every temperature. Anharmonicity, the long free paths of sound waves, any electrons' heat and a film's interfaces are left out.", "known_error": "It usually reads low, and it failed its check on films. For about 55 bulk oxide glasses at room temperature, it gave a median 0.8 of the measured value, and 0.65 to 1.1 for eight in ten. About a quarter of those were measured as diffusivities, which we multiplied by our own heat capacities. For 19 oxide and nitride films the median was 0.8 too, but that range was 0.5 to 1.6, and it predicted the changes between one laboratory's films no better than assuming none. In–Zn and In–Ga–Zn oxides read 0.45 to 0.75, and no oxide of Hf or Zr could be checked. Other temperatures are nearly unchecked, and the cold values can be much lower still, as Si₃N₄'s was at 100 K.", "at_300_k_w_per_m_k": 1.07, "along_x_y_and_z_at_300_k_w_per_m_k": [1.08, 1.06, 1.08], "by_temperature_w_per_m_k": {"100 K": 0.475, "150 K": 0.703, "200 K": 0.87, "250 K": 0.989, "300 K": 1.07, "400 K": 1.18, "500 K": 1.24, "600 K": 1.27}}, "dielectric_response": {"method": "Perturbation theory in r²SCAN+rVV10 by our DFT code, on a shifted 2×2×2 mesh, with the ions' part from the harmonic modes at Γ. One soft mode can dominate that part in a cell.", "known_error": "These weren't themselves checked against measurements. In 356 oxide cells both constants were a median 2% above those of a method in VASP, whose static constant erred by about 25% against measured oxides. That one was 1.6 to 1.8 times too high for five of nine films with much La or Zr, and only 0.4 to 0.6 of the four highest measured constants, those of Nb₂O₅, SrTa₂O₆, LaLuO₃ and a bismuth borate.", "electronic_dielectric_constant": 5.14, "static_dielectric_constant": 26.5, "mean_born_charges_e": {"O": -2.59, "Ti": 5.0, "Zr": 5.34}}, "run_times": ["r²SCAN+rVV10 relaxation, perturbation theory with a field and Allen–Feldman sums in our DFT code (99 atoms): 515 s on 16 vCPUs (AMD EPYC)."]}